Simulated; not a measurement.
{"formula": "CoAs2Te2O10", "space_group": "P-1", "property": "altermagnetism and spin splitting", "method": {"name": "r²SCAN+U (U = 2.3 eV on Co)", "program": "dft", "known_error": "Its classing of a given order agreed with a second analysis for all 137 antiferromagnets in our tests, so it is as sure as the calculated order and structure."}, "notes": ["The values leave out spin–orbit coupling.", "The remaining notes are on the crystal's structure and ground state.", "In our tests on oxides, the gap in r²SCAN with a U missed measured ones by 0.5 eV on average, and was about as often too wide as too narrow.", "r²SCAN+U can choose the wrong magnetic order, or give one to a crystal that really has none."], "values": {"is_altermagnet": false, "largest_spin_moment_within_a_sphere_μB": 2.59}, "structure": {"cell": {"a": 4.759, "b": 6.27, "c": 6.301, "alpha": 88.6, "beta": 68.58, "gamma": 74.76}, "sites": [["Co", "1a", 0, 0, 0], ["As", "2i", 0.3369, 0.8881, 0.3994], ["Te", "2i", 0.262, 0.4106, 0.1947], ["O", "2i", 0.0144, 0.0299, 0.3116], ["O", "2i", 0.2645, 0.62, 0.4171], ["O", "2i", 0.2899, 0.6508, 0.9597], ["O", "2i", 0.358, 0.1673, 0.8693], ["O", "2i", 0.4067, 0.1727, 0.4303]], "relaxed_in": "r²SCAN+U (U = 2.3 eV on Co)", "starting_structure": "a calculated one from the Open Quantum Materials Database"}, "ground_state": {"method": "r²SCAN+U", "program": "dft", "energy_above_hull_meV_per_atom": 62, "magnetic_order": "antiferromagnetic"}, "notes_on_the_results": {"notes": ["In the calculated order, spins are parallel out to 4.76 Å, and opposed in all of the Co–Co pairs at 6.27 Å and in all at 6.30 Å. The real crystal's pattern can be another.", "It isn't an altermagnet, since a translation takes one spin's atoms to the other's, which makes the two spins' bands the same at every k-point. None of the orders that were searched is one."]}}